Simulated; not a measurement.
{"formula": "Sc2S3", "space_group": "C2/m", "property": "point defect", "of": {"defect": "Mn on Sc's site", "site": ["Sc", "2a", 0, 0, 0]}, "method": {"name": "HSE06 supercell at one k-point, with the atoms held where r²SCAN left them after a search in PBEsol, and corrected for its size", "program": "VASP 6.6.1, with our DFT code for the band gap and the permittivities, and pydefect 0.10.1 for the correction", "known_error": "Twelve levels of V to Ni in five semiconductors, none an oxide or halide, lay 0.2 eV too near the valence band on average and up to 0.75."}, "notes": ["Where Mn has a partly filled d or f shell, its levels are less sure, since its structures and spins come from semilocal functionals, and a hybrid too can misplace such a shell.", "Only the nearest neighbours are listed, so longer bonds may be left out.", "The remaining notes are on the crystal's structure and ground state.", "The gap in r²SCAN is typically 20 to 30% too narrow, by our tests."], "caution": "Some of these results are doubtful; see the notes after them.", "structure": {"cell": {"a": 6.404, "b": 11.076, "c": 6.37, "beta": 109.55}, "sites": [["Sc", "2a", 0, 0, 0], ["Sc", "2d", 0, 0.5, 0.5], ["Sc", "4g", 0, 0.3328, 0], ["S", "4i", 0.2622, 0, 0.7556], ["S", "8j", 0.2487, 0.338, 0.7595]], "relaxed_in": "r²SCAN", "starting_structure": "a calculated one from the Materials Project"}, "values": {"host_band_gap_eV": 1.92, "stable_charges": [0, -1], "transition_levels": [{"charges": "0/-1", "above_valence_band_eV": 1.12, "below_conduction_band_eV": 0.8}]}, "ground_state": {"method": "r²SCAN", "program": "our DFT code", "energy_above_hull_meV_per_atom": 0, "magnetic_order": "none"}, "notes_on_the_results": {"notes": ["Charges from +4 to −2 were calculated, in a supercell of 50 atoms whose images lie 10.4 Å apart. There, at one mean-value k-point, away from Γ, VASP relaxed 43 defect structures with PBEsol, and then, with r²SCAN, the best at each charge that the defect held. A relaxation stops, often at its first step in the second functional, once it is predicted to gain under 4 meV more in the first or 8 meV in the second, and that gain is counted. One that runs out of steps may have up to 50 meV left. The size correction (after Kumagai and Oba) uses a static permittivity of 20 to 22 by axis. Of three sites it is on the one that is lowest at a charge of +4, by 0.25 and 1.01 eV in PBEsol. Its other charges were started only there, and on another site its levels may differ.", "VASP then ran HSE06 on six of the defect's structures and on the perfect cell, with the atoms held. Those are the states that were stable in r²SCAN or might become so, with any other spin that lay lowest in PBEsol but that neither of the two could hold, and the hybrid hasn't tested any other charge. The valence-band top is the perfect cell's highest level, moved by r²SCAN's step from its k-point to the true top, and the gap of 1.9 eV is HSE06's by our DFT code.", "As the Fermi level rises through the gap, the defect's charge goes from 0 to −1. (0/−1) lies 1.12 eV above the valence-band top and 0.80 eV below the conduction-band bottom. No positive state was found to be stable in the gap (though the crossing (+1/0) lies only 0.07 eV inside the valence band).", "Counting from the valence-band top, the study from r²SCAN's energies, in the same gap, has (+1/0) at 0.27 eV; (0/−1) at 1.35 eV.", "At a charge of 0, with four unpaired electrons and 92% of the atoms' spin on one Mn, it has 6 S at 2.40 to 2.74 Å, where Sc had 6 S at 2.55 to 2.64 Å. At a charge of −1, with five unpaired electrons and 96% of the atoms' spin on one Mn, it has 6 S at 2.55 to 2.71 Å, where Sc had 6 S at 2.55 to 2.64 Å.", "In HSE06 some of the charge is in a band at a charge of +4, +2 and −2, so those are left out.", "Another form of this crystal is 4 meV per atom lower, so this one may be unstable to a distortion that this supercell can't hold."]}, "run_times": {"this_property": ["Our DFT code, r²SCAN single point (10 atoms, 36 k-points): 8 s on 4 vCPUs (AMD EPYC).", "Our DFT code, HSE06 single point with band energies (10 atoms, 80 k-points, bands at 2 k-points): 86 s on 16 vCPUs (AMD EPYC).", "Our DFT code, r²SCAN single point with band energies (10 atoms, 100 k-points, bands at 4 k-points): 8 s on 4 vCPUs (AMD EPYC).", "Our DFT code, r²SCAN DFPT Γ-point phonons, permittivity and Born charges with their ground state (10 atoms, 80 k-points, further k-points of its own for the field's response): 44 s on 16 vCPUs (AMD EPYC).", "pydefect, finite-size charge corrections, 48 runs: 2 to 3 s each on 4 vCPUs (AMD EPYC), summing to 1.7 min.", "Its runs, timed or not, include those on the perfect crystal, and the semilocal search for the defect's structures."]}}